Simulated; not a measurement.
{"formula": "Mn3Cr2Ge3O12", "space_group": "Ia-3d", "property": "magnetic ground state among collinear orders", "method": {"name": "r²SCAN+U (U = 1.7 eV on Mn and 1 eV on Cr)", "program": "dft", "known_error": "On oxides and halides with a U in our tests, it told rightly whether a magnet has a net moment or is an antiferromagnet in 158 of 184, missed measured ordered moments by 0.3 μB on average, and gave an order to 10 of 11 that really have none. Its competing phases and elements may have used any of our builds. Put on one zero, their energies agreed within 0.13 meV per atom in nine of ten, but about one magnetic run in fifty ended in another state."}, "notes": ["The moments are spins alone, and a site's is that within a sphere whose radius is about 0.4 of its atom's shortest bond.", "In our tests on oxides, the gap in r²SCAN with a U missed measured ones by 0.5 eV on average, and was about as often too wide as too narrow."], "caution": "Some of these results are doubtful; see the notes after them.", "values": {"magnetic_order": "ferromagnetic", "kind_of_order_is_decided_in_this_method": true, "net_moment_μB_per_formula_unit": 21.0, "magnetisation_T": 1.12, "site_moments_μB": {"Mn": 4.41, "Cr": 2.46, "O": 0.04}, "list_of_orders": [{"order": "parallel spins", "energy_meV_per_magnetic_atom": 0}, {"order": "spins opposed in 1/4 of the Cr–Mn pairs at 3.37 Å, 7/12 at 5.43 Å and half of the Mn–Mn pairs at 5.63 Å", "energy_meV_per_magnetic_atom": 1.3}, {"order": "spins opposed in 1/3 of the Cr–Mn pairs at 3.37 Å, 1/3 at 5.43 Å and 1/3 of the Mn–Mn pairs at 5.63 Å", "energy_meV_per_magnetic_atom": 1.3}, {"order": "Cr opposed to Mn (spins opposed in all of the Cr–Mn pairs at 3.37 Å, all at 5.43 Å and none of the Mn–Mn pairs at 5.63 Å)", "energy_meV_per_magnetic_atom": 9.8}]}, "measured": ["Measured: saturation moment per atom 0.51 μB (garnet, extrapolated to 0 K; not saturated at 60 kOe)."], "structure": {"cell": {"a": 12.048}, "sites": [["Mn", "24c", 0.125, 0, 0.25], ["Cr", "16a", 0, 0, 0], ["Ge", "24d", 0.375, 0, 0.25], ["O", "96h", 0.03, 0.0532, 0.6527]], "relaxed_in": "r²SCAN+U (U = 1.7 eV on Mn and 1 eV on Cr)", "starting_structure": "a measured one from the Crystallography Open Database"}, "ground_state": {"method": "r²SCAN+U", "program": "dft", "energy_above_hull_meV_per_atom": 10}, "notes_on_the_results": {"notes": ["By their coarse meshes of k-points, the list's energies can be several meV off.", "This is the lowest state found from 76 collinear starts. The list's distances and energies, per Mn or Cr atom, are from rougher runs with fewer k-points, on the structure relaxed from parallel spins. With the full k-points, and relaxed only where that promised a gain, the best other state lies 1.3 meV per Mn or Cr atom higher. The list leaves out further states, from +1.3 up."]}}